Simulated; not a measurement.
{"formula": "Zn2InAsO6", "space_group": "C2/c", "property": "refractive index and optical absorption", "method": {"name": "r²SCAN by independent particles, moved to HSE06's gap, without excitons, local fields, phonons or spin–orbit coupling", "program": "dft", "known_error": "In our tests on 54 crystals with direct gaps over 1.2 eV, it missed the refractive index measured below the gap by 3% on average, while Abbe numbers were about a quarter too high, and absorption near the edge was often only half the measured."}, "notes": ["The onsets share the error of HSE06's gap. In our tests on 31 oxides and halides of Zn, Cd, Ga, In, Ge, Sn or Sb, HSE06's gap was nearly always narrower than the measured one, by 0.55 eV on average.", "The remaining notes are on the crystal's structure and ground state.", "The gap of an oxide of Zn, Cd, In or tetravalent Sn in r²SCAN is often half the real one."], "structure": {"cell": {"a": 9.449, "b": 9.029, "c": 5.34, "beta": 97.03}, "sites": [["Zn", "8f", 0.1768, 0.0937, 0.2956], ["In", "4e", 0, 0.4096, 0.25], ["As", "4e", 0, 0.7735, 0.25], ["O", "8f", 0.1026, 0.2453, 0.0578], ["O", "8f", 0.1126, 0.3956, 0.6337], ["O", "8f", 0.1236, 0.0983, 0.6407]], "relaxed_in": "r²SCAN", "starting_structure": "a calculated one from the Alexandria database"}, "values": {"refractive_index_at_long_wavelengths": 1.94, "electronic_permittivity": 3.77, "refractive_index_at_589_nm": 1.99, "refractive_index_at_589_nm_by_polarisation": {"nearly perpendicular to the bc plane": 1.96, "along b": 2.0, "at 3° from c": 2.0}, "birefringence_at_long_wavelengths": 0.051, "birefringence_at_589_nm": 0.047, "abbe_number": 26, "onset_of_direct_absorption_at_1_per_μm_eV": 3.41, "onset_above_band_gap_eV": 0.18, "onset_of_direct_absorption_at_10_per_μm_eV": 4.35, "direct_absorption_at_589_nm_per_μm": 0, "efficiency_of_an_ideal_solar_cell_0.5_μm_thick_by_direct_absorption_percent": 1.6}, "ground_state": {"method": "r²SCAN", "program": "dft", "energy_above_hull_meV_per_atom": 50, "magnetic_order": "none"}, "notes_on_the_results": {"notes": ["Every transition is moved up by 1.19 eV, which makes the least direct gap 3.35 eV, as in HSE06. The band gap in HSE06 is 3.23 eV, and without phonons nothing is absorbed between the two.", "The transition across r²SCAN's least direct gap, at Γ, is allowed: its Kane energy 2|p|²/m is 1.94 eV, as a mean over polarisations.", "Some polarisation reaches 1 per μm at 3.35 eV, and at 3.60 eV all of them do, a spread of 0.25 eV. The first polarisation lies nearly perpendicular to the bc plane and the last along b, 90° apart.", "Up to 10 eV, the mean ε₂, smoothed by 0.1 eV, has peaks of 1.7 at 6.0 eV and 3.4 at 9.1 eV."]}, "run_times": {"this_property": ["HSE06 single point with band energies (20 atoms, 50 k-points, bands at 7 k-points): 25 s on 16 vCPUs (AMD EPYC).", "r²SCAN single point with independent-particle optics (20 atoms, 72 k-points, 36-point k-mesh for the optics, 141 bands, k·p interpolation between the k-points): 57 s on 4 vCPUs (AMD EPYC).", "r²SCAN single point with independent-particle optics (20 atoms, 72 k-points, 1 k-point for the optics, 28 empty bands): 21 s on 4 vCPUs (AMD EPYC).", "Together these used 12 vCPU-minutes."]}}